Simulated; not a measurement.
{"formula": "CsYGeBr6", "space_group": "P312", "property": "refractive index and optical absorption", "method": {"name": "r²SCAN+rVV10 by independent particles, moved to HSE06's gap, without excitons, local fields, phonons or spin–orbit coupling", "program": "dft", "known_error": "In our tests on 54 crystals with direct gaps over 1.2 eV, it missed the refractive index measured below the gap by 3% on average, while Abbe numbers were about a quarter too high, and absorption near the edge was often only half the measured."}, "notes": ["The onsets rest on HSE06's gap, which is too narrow in such halides, and leave out excitons, which lower a real edge and so take back part of that error. In our tests on five, that gap lay from 1.5 eV under the measured edge of absorption to 0.3 above it.", "Coordinates of k are in the reciprocal axes of the conventional cell.", "The remaining notes are on the crystal's structure and ground state.", "The gap of a halide in r²SCAN+rVV10 is typically 25 to 35% too narrow, by our tests."], "caution": "Some of these results are doubtful; see the notes after them.", "values": {"refractive_index_at_long_wavelengths": 1.87, "electronic_permittivity": 3.5, "refractive_index_at_589_nm": 1.94, "refractive_index_at_589_nm_by_polarisation": {"across c": 1.95, "along c": 1.9}, "birefringence_at_long_wavelengths": 0.036, "birefringence_at_589_nm": 0.049, "abbe_number": 18, "onset_of_direct_absorption_at_1_per_μm_eV": 4.45, "onset_above_band_gap_eV": 0.02, "onset_of_direct_absorption_at_10_per_μm_eV": 4.49, "direct_absorption_at_589_nm_per_μm": 0, "efficiency_of_an_ideal_solar_cell_0.5_μm_thick_by_direct_absorption_percent": 0.0}, "structure": {"cell": {"a": 7.22, "c": 7.917}, "sites": [["Cs", "1a", 0, 0, 0], ["Y", "1d", "1/3", "2/3", 0.5], ["Ge", "1f", "2/3", "1/3", 0.5], ["Br", "6l", 0.0003, 0.3713, 0.296]], "relaxed_in": "r²SCAN+rVV10", "starting_structure": "a calculated one from the Alexandria database"}, "ground_state": {"method": "r²SCAN+rVV10", "program": "dft", "energy_above_hull_meV_per_atom": 44, "magnetic_order": "none"}, "notes_on_the_results": {"notes": ["Every transition is moved up by 0.60 eV, which makes the least direct gap 4.45 eV, as in HSE06. That is also its band gap, to within 0.02 eV.", "The transition across r²SCAN+rVV10's least direct gap, at a point near k = (0.67, −0.33, 0.3), is allowed: its Kane energy 2|p|²/m is 1.97 eV, as a mean over polarisations (2.9 across c and 0.00 along c).", "Some polarisation reaches 1 per μm at 4.45 eV, and at 4.58 eV all of them do, a spread of 0.13 eV. By axis, it is first reached at 4.45 eV across c and 4.58 eV along c.", "Up to 11 eV, the mean ε₂, smoothed by 0.1 eV, has peaks of 6.3 at 4.7 eV, 6.0 at 6.6 eV and 3.2 at 8.0 eV.", "Spin–orbit coupling, which is left out, narrows the band gap by 0.10 eV, and may move the onsets by as much."]}, "run_times": {"this_property": ["HSE06 single point with band energies (9 atoms, 3×3×3 k-mesh, bands at 6 k-points): 22 s on 16 vCPUs (AMD EPYC).", "r²SCAN+rVV10 single point with independent-particle optics (9 atoms, 4×4×4 k-mesh, 103 bands, k·p interpolation between the k-points): 44 s on 4 vCPUs (AMD EPYC).", "r²SCAN+rVV10 single point with independent-particle optics (9 atoms, 4×4×4 k-mesh, 1 k-point for the optics, 33 empty bands): 30 s on 4 vCPUs (AMD EPYC).", "Together these used 11 vCPU-minutes."]}}